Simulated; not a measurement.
{"formula": "Pd3Au13", "space_group": "Amm2", "property": "electric field gradients and quadrupole couplings", "method": {"name": "r²SCAN", "program": "dft", "known_error": "In our tests on 74 crystals, 83 quadrupole couplings of various elements lay typically 10% from the measured ones, and within 25% four times in five, though small ones can be far off."}, "notes": ["Spin–orbit coupling is left out, which can move the gradients at and beside Au. In our tests it moved some heavy elements' by next to nothing, and Bi's in Bi₂Se₃ by over half."], "caution": "Some of these results are doubtful; see the notes after them.", "values": {"sites": null}, "structure": {"cell": {"a": 8.164, "b": 8.043, "c": 8.286}, "sites": [["Pd", "2a", 0, 0, 0], ["Pd", "4c", 0.2502, 0, 0.2523], ["Au", "2a", 0, 0, 0.4985], ["Au", "2b", 0.5, 0, 0.0049], ["Au", "2b", 0.5, 0, 0.5001], ["Au", "4c", 0.2475, 0, 0.7522], ["Au", "4d", 0, 0.2447, 0.2498], ["Au", "4e", 0.5, 0.2477, 0.2523], ["Au", "8f", 0.2475, 0.2475, 0.002]], "relaxed_in": "r²SCAN", "starting_structure": "a calculated one from the Alexandria database"}, "ground_state": {"method": "r²SCAN", "program": "dft", "energy_above_hull_meV_per_atom": 6, "magnetic_order": "none"}, "notes_on_the_results": {"notes": ["The gradients are for atoms at rest. Vzz is the tensor's principal value of largest size, in 10²¹ V/m², and η its asymmetry. C_Q is the size of eQVzz/h, for ¹⁹⁷Au, which has spin 3/2 and Q = +547 mb (Stone, IAEA, INDC(NDS)-0833, 2021). A site's number counts its element's sites in the structure's order. None is given as a value, since a gradient at Au didn't settle.", "The gradient at Au1 didn't settle, since its Vzz of about +0.67 changes by 0.51 on a coarser mesh of k-points.", "The gradient at Au2 didn't settle, since its Vzz of about +1.44 changes by 0.49 on a coarser mesh of k-points.", "The gradient at Au3 didn't settle, since its Vzz of about +1.54 changes by 0.57 on a coarser mesh of k-points.", "The gradient at Au4 didn't settle, since its Vzz of about +1.41 changes by 0.47 on a coarser mesh of k-points.", "At Au5, Vzz = −1.70 at 52° to its shortest bond (to Pd) and η = 0.45, so ¹⁹⁷Au has C_Q = 22.4 MHz and its NQR line at 11.6 MHz. A coarser mesh of k-points changes it by 18%.", "At Au6, Vzz = +1.92 along c and η = 0.37, so ¹⁹⁷Au has C_Q = 25.4 MHz and its NQR line at 13.0 MHz. A coarser mesh of k-points changes it by 20%.", "At Au7, Vzz = −2.32 at 47° to its shortest bond (to Pd) and η = 0.15, so ¹⁹⁷Au has C_Q = 30.7 MHz and its NQR line at 15.4 MHz. A coarser mesh of k-points changes it by 20%.", "By Löwdin's projections, Au5's d orbitals hold 9.76 electrons, and dxy + dx²−y² − (dxz + dyz)/2 − dz² is 0.00, with z along the axis of Vzz; Au6's d orbitals hold 9.77 electrons, and dxy + dx²−y² − (dxz + dyz)/2 − dz² is 0.00, with z along the axis of Vzz; Au7's d orbitals hold 9.77 electrons, and dxy + dx²−y² − (dxz + dyz)/2 − dz² is 0.00, with z along the axis of Vzz. These counts move charge from anions to cations, so they compare only between sites with like neighbours, and to about 0.03 electron. A positive imbalance makes Vzz more positive, but uneven p orbitals, which aren't counted, often outweigh it.", "Vzz at other sites: Pd1 −0.40 (with η = 0.85, so of unsure sign), Pd2 +0.27. Vzz at Pd is unsure, since it changes much with the k-points.", "At another element's site that isn't called unsure, a coarser mesh of k-points may change the gradient by up to a quarter, or by 0.04 × 10²¹ V/m² where it is small."]}, "run_times": {"this_property": ["r²SCAN single point with electric field gradients, 2 runs (16 atoms, 800 eV cutoff): 1.8 min (360 k-points) and 2.5 min (720 k-points) on 16 vCPUs (Intel Xeon).", "r²SCAN single point (16 atoms, 360 k-points): 33 s on 16 vCPUs (AMD EPYC).", "Together these used 78 vCPU-minutes."]}}